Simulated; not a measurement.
{"material": "amorphous Ge₁₆Te₈₄", "family": "selector and phase-change alloys", "design": {"base": "Te", "second": "Ge", "second_percent": 16, "third": null, "third_percent": 0, "fourth": null, "fourth_percent": 0}, "nominal_atomic_percent": {"Ge": 16.0, "Te": 84.0}, "method": "One cell of this glass, which learned potentials quenched from the melt and DFT then relaxed. One cell's values scatter about the glass's. The melts were cooled under a load, which was chosen to bring six trial glasses near their measured densities. So fast a quench leaves more disorder than a real glass has, and the composition may really crystallise or unmix. VASP then calculated the cells in r²SCAN+rVV10 at one k-point, without spin. A cell counts as relaxed if no force is over 0.15 eV/Å. A learned potential proposes how the ions follow a strain or a field, and directions in which it slides are pinned. That can leave one cell's modulus a fifth too high. The moduli are Voigt's averages, an upper bound. Neighbours are counted within 0.4 Å of the sum of their covalent radii but not across four-membered rings, and their means are over the atoms. The mean bond length averages each kind of bond's median. The formation energy is from the elements' crystals and molecules, whose runs had their own cutoff and k-meshes, with no correction. The electrons' responses are plain r²SCAN's. The spectrum is of independent electrons on a finer mesh, with the empty bands raised by HSE06's shift. Tauc's line is fitted where α is 100,000 to 400,000 per cm. The index is at 1550 nm, from that spectrum alone. The index leaves out the defects' absorption, below the Tauc gap or under 0.25 eV in r²SCAN. A nearly gapless cell's index can be a fifth from the others'.", "check_against_measurements": {"summary": "Against measurements on chalcogenide films and glasses, this method's mean error, and its root-mean-square error in a change, were: density 3% low and 4% (32 cases, and 1 with no value); Young's modulus 14% low and 20% (32 cases); index 7% high and 11% (18 cases); dielectric constant κ 4% high and 24% (8 cases, and 2 with no value); Tauc gap 22% low and 29% (27 cases). Over amorphous materials of all sorts, they were 1% high and 2% for 50 bond lengths, and 1% high and 13% for 53 coordination numbers. Between like materials the Tauc gap did no better than predicting no change. There were too few cases to judge dielectric constant κ. No formation energy or thermal conductivity was compared.", "properties": {"density": {"bar": "met", "least_change_taken_as_resolved": "10%"}, "Young's modulus": {"bar": "missed, with an error in a change of 20%, against a bar of 13% and 44% for predicting no change", "least_change_taken_as_resolved": "22%"}, "refractive index": {"bar": "missed, with an error in a change of 11%, against a bar of 3.5% and 22% for predicting no change", "least_change_taken_as_resolved": "13%"}, "mean bond length": {"bar": "missed, with an error in a change of 2.7% among films, against a bar of 2% and 22% for predicting no change", "least_change_taken_as_resolved": "4%"}, "mean coordination number": {"bar": "missed, with an error in a change of 13% (15% among films), against a bar of 10% and 69% for predicting no change", "least_change_taken_as_resolved": "17%"}}, "failed": {"Tauc gap, between like materials": "an error in a change of 29%, against a bar of 9% and 24% for predicting no change"}}, "atoms_in_the_cell": {"Ge": 16, "Te": 84}, "density_g_per_cm3": 5.504, "youngs_modulus_gpa": 16.865, "mean_coordination": 2.48, "mean_bond_length_angstrom": 2.753, "formation_energy_ev_per_atom": 0.1, "bulk_modulus_gpa": 12.753, "shear_modulus_gpa": 6.59, "failures": [], "structure_from_the_learned_potential": {"cubic_cell_side_angstrom": 15.175, "positions_angstrom": {"Ge": [[11.609, 8.533, 3.736], [5.172, 8.815, 14.367], [4.919, 14.353, 5.882], [1.032, 6.849, 6.435], [13.976, 2.782, 9.52], [14.556, 0.632, 12.543], [7.317, 4.549, 4.965], [3.849, 5.882, 3.99], [0.51, 5.824, 10.235], [13.663, 13.75, 1.979], [1.385, 0.303, 9.4], [15.102, 0.573, 1.377], [12.605, 14.647, 9.532], [14.593, 8.108, 12.659], [4.703, 1.403, 8.924], [14.416, 12.127, 13.547]], "Te": [[1.183, 8.922, 14.356], [5.398, 2.899, 13.199], [10.147, 4.583, 0.447], [14.079, 5.539, 12.891], [5.017, 5.016, 6.128], [6.617, 5.467, 13.195], [10.846, 9.116, 6.124], [6.794, 3.955, 2.451], [6.873, 14.431, 2.537], [14.976, 10.39, 5.325], [14.335, 11.387, 1.087], [11.413, 5.54, 10.944], [3.631, 3.312, 0.846], [9.961, 15.046, 8.334], [5.731, 3.756, 9.378], [5.265, 8.459, 7.827], [9.452, 9.038, 9.765], [5.761, 6.586, 2.341], [7.826, 2.17, 6.028], [8.942, 6.55, 5.687], [11.145, 7.158, 0.013], [7.628, 1.553, 14.182], [2.295, 14.866, 0.777], [0.354, 8.568, 10.281], [1.493, 13.874, 13.483], [12.889, 4.854, 4.395], [6.232, 11.945, 9.475], [7.793, 8.338, 14.218], [13.787, 6.61, 0.583], [4.012, 6.767, 13.204], [11.896, 2.184, 5.31], [9.732, 6.864, 2.988], [0.047, 4.467, 5.872], [9.477, 12.225, 8.956], [8.808, 10.522, 3.663], [9.412, 4.011, 13.028], [10.159, 2.966, 7.601], [15.057, 13.555, 10.582], [3.396, 11.955, 9.586], [13.977, 7.517, 3.361], [9.722, 2.277, 3.46], [14.571, 2.537, 14.857], [7.428, 11.55, 1.339], [2.502, 8.019, 4.597], [11.454, 10.673, 2.203], [11.281, 1.619, 1.178], [2.38, 5.688, 8.299], [2.42, 14.566, 6.75], [11.089, 14.167, 2.237], [12.384, 9.545, 12.847], [13.986, 8.261, 6.8], [8.779, 10.56, 12.779], [8.781, 12.81, 5.295], [12.281, 1.851, 11.211], [2.829, 12.074, 3.961], [12.596, 14.146, 13.776], [3.683, 0.175, 10.974], [14.636, 13.875, 4.423], [1.08, 2.674, 10.754], [4.196, 9.126, 1.608], [9.264, 6.25, 9.346], [1.709, 4.256, 14.283], [10.833, 13.02, 11.496], [4.698, 11.207, 13.41], [2.076, 4.19, 3.013], [9.415, 12.406, 14.844], [8.931, 0.242, 10.977], [12.402, 12.141, 7.872], [0.099, 11.978, 7.628], [6.117, 9.215, 10.283], [11.615, 13.446, 5.358], [2.852, 9.887, 7.791], [8.294, 2.98, 10.112], [5.461, 1.192, 4.159], [2.432, 10.195, 12.034], [5.8, 14.793, 0.066], [5.334, 11.886, 5.166], [13.351, 5.282, 8.729], [3.108, 2.069, 6.954], [6.39, 14.772, 8.021], [3.431, 11.906, 1.24], [12.242, 9.314, 10.057], [14.023, 1.04, 7.6], [0.451, 1.325, 3.829]]}}, "structure_relaxed_by_dft": {"cubic_cell_side_angstrom": 15.304, "positions_angstrom": {"Ge": [[11.664, 8.604, 3.99], [5.232, 8.778, 14.314], [4.919, 14.395, 5.883], [0.995, 6.806, 6.452], [14.179, 2.754, 9.686], [14.427, 0.151, 12.91], [7.292, 4.692, 5.169], [3.784, 5.882, 3.918], [0.364, 5.893, 10.362], [13.974, 13.853, 1.994], [1.488, 0.4, 9.588], [0.075, 0.468, 1.278], [12.735, 14.73, 9.509], [14.413, 8.154, 12.804], [4.931, 1.413, 8.989], [14.398, 11.776, 13.859]], "Te": [[1.01, 9.021, 14.339], [5.68, 2.765, 13.043], [10.21, 4.521, 0.783], [14.08, 5.624, 13.149], [4.871, 5.042, 6.145], [7.14, 5.259, 13.332], [10.776, 9.379, 6.292], [6.819, 4.014, 2.68], [6.956, 14.763, 2.545], [15.013, 10.431, 5.392], [14.391, 11.355, 1.297], [11.624, 5.83, 10.96], [3.745, 3.489, 0.472], [10.15, 0.035, 8.365], [5.863, 3.871, 9.339], [5.316, 8.8, 7.549], [9.486, 9.428, 9.983], [5.781, 6.617, 2.381], [7.932, 2.34, 6.245], [8.811, 6.751, 5.941], [11.286, 7.11, 0.375], [7.652, 1.15, 14.106], [2.431, 14.891, 0.662], [15.238, 8.605, 10.391], [1.41, 13.882, 13.538], [12.912, 4.913, 4.548], [6.313, 12.096, 9.428], [7.865, 8.407, 14.197], [13.963, 6.618, 0.751], [4.338, 6.749, 12.767], [11.98, 2.238, 5.41], [9.764, 6.905, 3.258], [0.02, 4.417, 5.9], [9.608, 12.51, 8.657], [8.897, 10.56, 3.839], [9.685, 3.978, 13.426], [10.161, 3.2, 7.747], [15.172, 13.741, 10.696], [3.593, 12.187, 9.727], [14.051, 7.594, 3.527], [9.811, 2.136, 3.637], [14.683, 2.138, 14.753], [7.386, 11.328, 1.494], [2.461, 8.036, 4.616], [11.442, 10.682, 2.369], [11.557, 1.83, 1.407], [2.324, 5.991, 8.517], [2.48, 14.652, 6.888], [11.417, 14.367, 2.219], [12.285, 9.675, 13.328], [14.204, 8.314, 6.952], [8.596, 10.804, 12.866], [9.013, 13.105, 5.194], [12.51, 1.782, 11.418], [2.928, 11.795, 3.862], [12.507, 13.885, 13.975], [3.853, 0.245, 11.075], [14.872, 14.145, 4.467], [1.158, 2.789, 10.902], [4.028, 8.953, 1.329], [9.156, 6.506, 9.828], [2.432, 5.234, 14.07], [10.566, 13.108, 11.345], [4.631, 11.11, 13.294], [2.095, 4.289, 2.592], [9.234, 12.435, 15.128], [9.006, 0.344, 10.958], [12.69, 12.365, 7.905], [0.216, 12.035, 7.61], [6.352, 9.158, 10.074], [11.758, 13.68, 5.083], [2.861, 9.921, 8.144], [8.469, 3.532, 10.174], [5.421, 1.129, 4.174], [2.356, 9.97, 12.008], [5.866, 14.697, 0.005], [5.338, 11.913, 5.16], [13.438, 5.206, 8.782], [3.308, 2.015, 6.98], [6.523, 14.816, 7.996], [3.42, 11.797, 1.107], [12.114, 10.419, 10.615], [14.195, 1.004, 7.745], [0.552, 1.397, 3.689]]}}, "run_times": ["melt and quench on a learned NEP in LAMMPS, and an anneal on PET-MAD-S 1.6, 6 runs (100 atoms): 954 to 1,397 s each on 4 vCPUs (AMD EPYC).", "r²SCAN+rVV10 relaxation in VASP, 6 runs (100 atoms): 1,160 to 2,448 s each on 16 vCPUs (AMD EPYC, Intel Xeon).", "a step, with no result, 4 runs: 93 to 206 s each on 16 vCPUs (AMD EPYC, Intel Xeon).", "r²SCAN+rVV10 elastic constants in VASP, 6 runs (100 atoms): 974 to 2,295 s each on 16 vCPUs (AMD EPYC, Intel Xeon).", "HSE06 levels in VASP, 4 runs (100 atoms): 259 to 771 s each on 16 vCPUs (AMD EPYC).", "r²SCAN optical spectrum in VASP, 4 runs (100 atoms): 597 to 885 s each on 16 vCPUs (AMD EPYC, Intel Xeon)."]}